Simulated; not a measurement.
{"formula": "PdGeF6", "space_group": "R-3", "property": "altermagnetism and spin splitting", "method": {"name": "r²SCAN", "program": "dft", "known_error": "Its classing of a given order agreed with a second analysis for all 137 antiferromagnets in our tests, so it is as sure as the calculated order and structure."}, "notes": ["The remaining notes are on the crystal's structure and ground state.", "r²SCAN can choose the wrong magnetic order, or give one to a crystal that really has none."], "caution": "The crystal's structure or ground state is in some doubt; see the notes after the results.", "structure": {"cell": {"a": 5.009, "c": 13.786}, "sites": [["Pd", "3a", 0, 0, 0], ["Ge", "3b", 0, 0, 0.5], ["F", "18f", -0.0012, 0.2935, 0.5754]], "relaxed_in": "r²SCAN", "starting_structure": "a calculated one, made by putting other elements into a structure from the Materials Project or the Crystallography Open Database and relaxing it with the learned potential PET-OMat"}, "values": {"is_altermagnet": false, "largest_spin_moment_within_a_sphere_μB": 1.47}, "ground_state": {"method": "r²SCAN", "program": "dft", "energy_above_hull_meV_per_atom": 0, "magnetic_order": "antiferromagnetic"}, "notes_on_the_results": {"notes": ["In the calculated order, spins are parallel out to 5.01 Å, and opposed in all of the Pd–Pd pairs at 5.43 Å and in all at 7.39 Å. The real crystal's pattern can be another.", "It isn't an altermagnet, since a translation takes one spin's atoms to the other's, which makes the two spins' bands the same at every k-point. None of the orders that were searched is one.", "The remaining notes are on the crystal's structure and ground state.", "Without a U, the gap in r²SCAN of a compound with moments on an open d shell can be several times too narrow."]}}